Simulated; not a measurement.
{"formula": "MgCr2F12", "space_group": "P-1", "property": "electric field gradients and quadrupole couplings", "method": {"name": "r²SCAN+U+rVV10 (U = 1 eV on Cr)", "program": "dft", "known_error": "In our tests on 74 crystals, none a known magnet or with a U, 83 quadrupole couplings lay typically 10% from the measured ones, but small ones can be far off, and in four salts with nearly degenerate d orbitals Fe's Mössbauer splittings were mostly 1.6 to 3 times too large."}, "notes": ["The gradients are for atoms at rest. Vzz is the tensor's principal value of largest size. A coupling is the size of eQVzz/h, for the isotope's tabulated quadrupole moment Q (Stone, IAEA, INDC(NDS)-0833, 2021). A site's number counts its element's sites in the structure's order.", "The gradients are those of the magnetic state, whose order, uneven filling of the orbitals or slight distortion can give a site a gradient or an asymmetry that the structure's symmetry forbids. Where it makes a site's atoms differ, the largest is given. An NQR line leaves out the hyperfine field of that order, which would split it.", "The remaining notes are on the crystal's structure and ground state.", "In our tests on five chlorides and bromides, the gap in r²SCAN with a U was up to 1.5 eV too narrow. We have tested no fluoride, whose gap may be several eV too narrow.", "r²SCAN+U+rVV10 can choose the wrong magnetic order, or give one to a crystal that really has none."], "caution": "Some of these results are doubtful; see the notes after them.", "values": {"sites": {"Mg": {"Vzz_1e21_V_per_m2": -0.48, "asymmetry": 0.9, "Vzz_axis": "at 17° to its shortest bond (to F)", "isotope": "25Mg", "quadrupole_coupling_size_MHz": 2.33, "highest_NQR_line_MHz": 0.627}, "Cr": {"Vzz_1e21_V_per_m2": 10.7, "asymmetry": 0.45, "isotope": "53Cr", "quadrupole_coupling_size_MHz": 38.7, "highest_NQR_line_MHz": 20.0}, "F1": {"Vzz_1e21_V_per_m2": 11.5, "asymmetry": 0.09}, "F2": {"Vzz_1e21_V_per_m2": -11.0, "asymmetry": 0.88}, "F3": {"Vzz_1e21_V_per_m2": 11.4, "asymmetry": 0.16}, "F4": {"Vzz_1e21_V_per_m2": 9.77, "asymmetry": 0.38}, "F5": {"Vzz_1e21_V_per_m2": 11.0, "asymmetry": 0.19}, "F6": {"Vzz_1e21_V_per_m2": 9.68, "asymmetry": 0.84}}}, "structure": {"cell": {"a": 4.826, "b": 5.137, "c": 8.363, "alpha": 74.29, "beta": 89.72, "gamma": 63.17}, "sites": [["Mg", "1a", 0, 0, 0], ["Cr", "2i", 0.2661, 0.5094, 0.7357], ["F", "2i", 0.0092, 0.7369, 0.8632], ["F", "2i", 0.0072, 0.2719, 0.4403], ["F", "2i", 0.072, 0.2725, 0.8034], ["F", "2i", 0.4337, 0.7437, 0.7068], ["F", "2i", 0.4533, 0.7403, 0.0701], ["F", "2i", 0.5025, 0.2625, 0.6337]], "relaxed_in": "r²SCAN+U+rVV10 (U = 1 eV on Cr)", "starting_structure": "a calculated one from the Materials Project"}, "ground_state": {"method": "r²SCAN+U+rVV10", "program": "dft", "energy_above_hull_meV_per_atom": 0, "magnetic_order": "ferromagnetic", "kind_of_order_is_decided_in_this_method": false}, "notes_on_the_results": {"notes": ["Where the asymmetry is near 1, Vzz's sign and axis say little.", "The remaining notes are on the crystal's structure and ground state.", "The magnetic order is undecided, since the lowest states are too close to rank with confidence.", "The gap depends on the order: in r²SCAN+U+rVV10 and on the same k-points, another state, with opposed spins and no net moment, has a gap that is 0.06 eV wider.", "The electrons with a U may settle in several states, and this is the lowest that a search found in this cell."]}, "run_times": {"this_property": ["r²SCAN+U+rVV10 single point with electric field gradients (15 atoms, 224 k-points, spin-polarised): 41 s on 16 vCPUs (AMD EPYC)."]}}